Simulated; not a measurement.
{"formula": "BaSrPb2Br8", "space_group": "Pmmm", "property": "orbital make-up of the electronic states", "method": {"name": "r²SCAN+rVV10, with Löwdin's projections of the states", "program": "our DFT code", "known_error": "In our tests on 61 crystals, our DFT code and VASP agreed within 0.05 eV on a centre and 1 point on a share nine times in ten, but another choice of orbitals often changes a share by 10 to 60% of itself, and typically moves a centre by 0.1 eV, or by 0.3 for an early metal's d and 0.7 for a metal's p."}, "notes": ["Our DFT code projects the states on free atoms' orbitals, made orthogonal by Löwdin's method, and our own script averages over energy, so counts and shares are approximate.", "A shell's centre is the mean energy of the middle 80% of its filled states, over all its element's atoms, and its marks are the means around their 10% and 90% points. Its count includes its share of the bonds, so a formally empty shell has one too.", "Energies are from the valence-band top, and states are counted down to −17 eV. A shell may have gaps between its marks, so its centre is a mean and needn't be a level. Weight in a distant band can pull a mark far out, and the centre too.", "The shares of the highest filled and the lowest empty state are means over any states that are degenerate with them. Those within 0.3 eV can differ, since a flatter band nearby can outweigh that state.", "The rest of the states lies in shells that aren't named, such as most elements' outer s, or in no orbital, as between the atoms. Most metals' empty p shells aren't projected on, so their neighbours' counts and shares take in part of that weight.", "The empty d shells of Ba and Sr are projected on for the shares, and not for the counts.", "The d shells of Ba and Sr are wide enough to take in part of the neighbours' states, so their weight in the filled states can be too high.", "These states are calculated without spin–orbit coupling, which would split Ba 5p, Br 4p and Pb 6p.", "The remaining notes are on the crystal's structure and ground state.", "Without spin–orbit coupling, the gap in r²SCAN+rVV10 of a halide of Tl or Pb is typically about 10% too narrow.", "With spin–orbit coupling a gap in r²SCAN+rVV10 is usually too narrow, so it needn't be nearer the real one than the gap without."], "caution": "The crystal's structure or ground state is in some doubt; see the notes after the results.", "values": {"filled_shells": {"Ba 5p": {"electrons_per_atom": 6.0, "centre_eV": -11.16, "lower_mark_eV": -11.6, "upper_mark_eV": -11.1}, "Pb 6s": {"electrons_per_atom": 2.0, "centre_eV": -6.42, "lower_mark_eV": -7.1, "upper_mark_eV": -1.5}, "Pb 6p": {"electrons_per_atom": 1.3, "centre_eV": null, "lower_mark_eV": null, "upper_mark_eV": -1.3}, "Br 4p": {"electrons_per_atom": 5.6, "centre_eV": -1.32, "lower_mark_eV": -2.6, "upper_mark_eV": -0.3}}, "shares_within_0.3_eV_of_the_valence_band_top_percent": {"Br 4p": 95, "Pb 6s": 3, "the rest": 1}, "shares_within_0.3_eV_of_the_conduction_band_bottom_percent": {"Pb 6p": 78, "Br 4p": 4, "Ba 5d": 3, "Sr 4d": 3, "the rest": 12}, "shares_of_the_highest_filled_state_percent": {"Br 4p": 100}, "shares_of_the_lowest_empty_state_percent": {"Pb 6p": 80, "Sr 4d": 3, "Ba 5d": 3, "the rest": 12}}, "structure": {"cell": {"a": 5.253, "b": 7.417, "c": 10.442}, "sites": [["Ba", "1a", 0, 0, 0], ["Sr", "1c", 0, 0, 0.5], ["Pb", "2t", 0.5, 0.5, 0.2548], ["Br", "2o", 0.5, 0.2612, 0], ["Br", "2p", 0.5, 0.2488, 0.5], ["Br", "4u", 0, 0.256, 0.2575]], "relaxed_in": "r²SCAN+rVV10", "starting_structure": "a calculated one from the Alexandria database"}, "ground_state": {"method": "r²SCAN+rVV10", "program": "our DFT code", "energy_above_hull_meV_per_atom": 41, "magnetic_order": "none"}, "notes_on_the_results": {"notes": ["Part of Pb 6p lies far down, among the s bands, which pull its lower mark down to −13.6 eV, and can pull its centre too, which comes out at −3.47 eV, so neither is given as a value.", "The highest energy at which Ba 5p holds most of the states is −10.99 eV, and the next band begins 3.75 eV above that.", "The remaining notes are on the crystal's structure and ground state.", "The crystal's relaxation moved far from the starting structure.", "The crystal's relaxation began in space group P2/m with 12 atoms in the primitive cell, and ended within 0.03 Å of the higher symmetry of space group Pmmm."]}, "run_times": {"this_property": ["Our DFT code, r²SCAN+rVV10 single point with density of states, 2 runs (12 atoms, 60 k-points, 528-point k-mesh for the density of states): 36 to 53 s each on 16 vCPUs.", "Of these, the runs added for the analysis of the shells (methods run: r²SCAN+rVV10) used 14 vCPU-minutes.", "Of these, the runs added for the analysis of the band edges (methods run: r²SCAN+rVV10) used 9.6 vCPU-minutes.", "A calculation may also rest on runs that weren't added for it."]}}